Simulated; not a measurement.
{"formula": "Y3Mn4Ge4", "space_group": "Immm", "property": "magnetocrystalline anisotropy and orbital moments", "method": {"name": "r²SCAN with spin–orbit coupling, in the projected form, by second variation, summed by tetrahedra, without the spins' canting", "program": "dft", "known_error": "On 20 ferromagnetic metals in our tests, given their measured structures and orders, it had the measured easy direction for 16 and the anisotropy constant within a factor of two for 10, but another order can reverse its sign. r²SCAN has no unique form for spins that can tilt. On 60 random magnets with small cells, in the DFT code but with smearing, older PAW data and coarser k-meshes, the spin–orbit part in its multicollinear form, which we trust less, differed from the projected form's by a median of 21%, and had the other sign for 6."}, "notes": ["The anisotropy is for 0 K, and includes the dipolar energy. We haven't tested the orbital moments against measurements.", "An element's sites are numbered as they come in the structure.", "The remaining notes are on the crystal's structure and ground state.", "r²SCAN can give a metal moments that are too large, or that the real one lacks, and can choose the wrong order.", "r²SCAN's large moments on Mn made several metals' volumes over 5% too large in our tests."], "structure": {"cell": {"a": 4.21, "b": 7.116, "c": 13.907}, "sites": [["Y", "2a", 0, 0, 0], ["Y", "4j", 0.5, 0, 0.3767], ["Mn", "8l", 0, 0.3093, 0.3254], ["Ge", "4h", 0, 0.1908, 0.5], ["Ge", "4i", 0, 0, 0.2196]], "relaxed_in": "r²SCAN", "starting_structure": "a calculated one from the Alexandria database"}, "values": {"anisotropy_constant_MJ_per_m3": 0.043, "anisotropy_energy_meV_per_magnetic_atom": 0.014, "easy_axis": "c", "hard_axis": "a", "direction_is_clear_of_the_k_point_error": true, "orbital_moments_μB": {"spins along c": {"Y2": -0.005, "Mn": 0.012}, "spins along b": {"Y2": 0.002, "Mn": 0.01}}}, "ground_state": {"method": "r²SCAN", "program": "dft", "energy_above_hull_meV_per_atom": 0, "magnetic_order": "antiferromagnetic"}, "notes_on_the_results": {"notes": ["In the calculated order, spins are parallel out to 2.71 Å, and opposed in all of the Mn–Mn pairs at 3.09 Å and in none at 4.21 Å. The real crystal's pattern can be another.", "Spin–orbit coupling is added to the collinear state by second variation. In r²SCAN the spin moments within atomic spheres are Y2 ±0.04, Mn ±3.68 μB.", "The easiest direction is c. Spins along b cost 0.0141 meV per magnetic atom more, and along a, the hardest, 0.0695. The barrier between the first two is K = 0.043 MJ/m³, to within about 0.020 from the k-points and how they are summed.", "In meV per magnetic atom, the energy along b less that along c is made of +0.107 from spin–orbit coupling in second variation with smearing, +0.004 from removing the smearing and −0.097 from the dipolar fields between the atoms (without a sample's shape). Half the change in each element's spin–orbit energy is Y +0.013, Mn +0.084, Ge +0.010. That splits what two elements cause together equally between them, and would add up to the first part if second order were exact.", "Orbital moments are means over a site's atoms, projected on orthogonalised (Löwdin) atomic orbitals, in second variation, and positive where parallel to the atom's spin.", "The dipolar part is summed over the spin density of the run without spin–orbit coupling. It leaves out each atom's field on itself, taking an atom to be all the points that lie nearest to it. With touching spheres as the atoms, it would be −0.093 meV per magnetic atom, in place of −0.097.", "In its projected form, r²SCAN sees the spin density only along the direction that is being tested, so a tilt of the spins away from that direction has no exchange field. Symmetry lets the spins cant when they lie along some of these directions. The projected form leaves out the energy of that canting, which can exceed the whole anisotropy, and reverse its sign.", "The finest k-mesh has 1,944 points. The directions' energies are summed on it by tetrahedra, which have no smearing but converge more slowly with the k-mesh. The density, the spin and orbital moments and the elements' shares have a Gaussian smearing of 0.1 eV. The PAW data and the cutoff, of 528 eV, are the defaults of the DFT code."]}, "run_times": {"this_property": ["r²SCAN single point (11 atoms, 243 k-points, spin-polarised): 67 s on 4 vCPUs (Intel Xeon).", "NumPy and SciPy, dipolar sum over the spin density: 8 s on 4 vCPUs (Intel Xeon).", "r²SCAN single point with force-theorem magnetic anisotropy, continued from the converged state (11 atoms, 243 k-points, 1,944-point k-mesh for the non-self-consistent bands, spin-polarised): 15 min on 4 vCPUs (Intel Xeon).", "Together these used 63 vCPU-minutes."]}}